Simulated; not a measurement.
{"series": "As on In's site in different crystals", "what_changes": "the host, in order of its band gap", "about": "These values are gathered from the members' own records, and the series may have further members that aren't given here. A pair of members is compared in the methods that have both. The methods disagree on it if two put it in opposite orders, each by more than any stated margin, and it's otherwise too close to tell if one is within that margin. Signs are counted likewise. A percentage is null where the mean size is within the margin. Agreement between methods doesn't show that they're right.", "quantities": [{"quantity": "the donor level, at which it stops being positive, in eV below the conduction-band bottom", "methods_and_checks": ["Each member is one guest atom in a supercell at one k-point, corrected for the cell's size, and usually by a larger cell in r²SCAN, which in narrow gaps has four. With VASP its structures were searched for in PBEsol and relaxed in r²SCAN, with rVV10 where that is named. The hybrids HSE06 and DD-RSH-CAM, in our DFT code, start mainly from those and from each other's, and r²SCAN's levels are set against HSE06's band edges, so the three aren't independent. Spin–orbit coupling is left out. Where an element has several sites, members may be on different ones. A value that isn't settled is left out, and the members' own records have further doubts. On 104 measured levels r²SCAN was 14% of the gap off on average, which passed our mark. It missed on 3d metals on a site and in Ge. On 105 measured levels HSE06 was 13% of the gap off on average, which passed our mark. It missed on 3d metals on a site, on interstitials and in Ge. On 98 measured levels DD-RSH-CAM was 16% of the gap off on average, which passed our mark. It missed on 3d metals on a site, on interstitials, in Ge, on single acceptors, on interstitial hydrogen and on 3d metals. The tests of the method as it's run here weren't blind: the calculation, and our rules for which values count, were refined after results on those cases had been seen, though nothing was fitted to them. In earlier blind tests against measurement, all three passed our mark on hydrogen and missed it on single donors, and r²SCAN passed it on 3d metals and missed it on single acceptors. A level in the gap is never negative, so the tally of signs says nothing here."], "members": [{"member": "InN (P6_3mc)", "note": "A hydrogen-like model gives it in each method.", "r²SCAN": 0.01, "HSE06": 0.0, "DD-RSH-CAM": 0.0}, {"member": "InSb (F-43m)", "r²SCAN+rVV10": 0.02, "HSE06": 0.02, "DD-RSH-CAM": 0.1}, {"member": "InP (F-43m)", "r²SCAN+rVV10": 0.57, "HSE06": 0.51, "DD-RSH-CAM": 0.48}, {"member": "In2O3 (Ia-3)", "note": "None is counted, though there may be one, in r²SCAN. It isn't settled in HSE06 and DD-RSH-CAM."}, {"member": "InAlP2 (P-4m2)", "r²SCAN": 1.21, "HSE06": 1.18, "DD-RSH-CAM": 1.18}, {"member": "InAl7N8 (Cm)", "note": "It is (+2/0) in each method.", "r²SCAN": 1.28, "HSE06": 1.3, "DD-RSH-CAM": 1.37}], "agreement": {"margin": 0.05, "all methods": {"on_each_member's_sign": {"agree": 3, "disagree": 0, "too_close_to_tell": 2}, "on_each_pair's_order": {"agree": 9, "disagree": 0, "too_close_to_tell": 1}}, "DD-RSH-CAM against HSE06": {"on_each_member's_sign": {"agree": 3, "disagree": 0, "too_close_to_tell": 2}, "on_each_pair's_order": {"agree": 9, "disagree": 0, "too_close_to_tell": 1}, "mean_difference": 0.024, "mean_absolute_difference_as_percent_of_the_mean_size": 6.0, "mean_absolute_difference_in_changes_between_members_as_percent_of_their_mean_size": 7.7}, "r²SCAN against HSE06": {"on_each_member's_sign": {"agree": 2, "disagree": 0, "too_close_to_tell": 1}, "on_each_pair's_order": {"agree": 3, "disagree": 0}, "mean_difference": 0.00667, "mean_absolute_difference_as_percent_of_the_mean_size": 2.4, "mean_absolute_difference_in_changes_between_members_as_percent_of_their_mean_size": 3.8}, "r²SCAN+rVV10 against HSE06": {"on_each_member's_sign": {"agree": 1, "disagree": 0, "too_close_to_tell": 1}, "on_each_pair's_order": {"agree": 1, "disagree": 0}, "mean_difference": 0.03, "mean_absolute_difference_as_percent_of_the_mean_size": 11.3, "mean_absolute_difference_in_changes_between_members_as_percent_of_their_mean_size": 12.2}}}, {"quantity": "formation energy from the elements at 0 K, with the Fermi level in mid-gap, in eV", "methods_and_checks": ["The guest comes from its element at 0 K, and any atom that it replaces returns to its own, so no compound limits their chemical potentials. The Fermi level is in the middle of HSE06's gap, and each method has its own lowest charge there. The elements have r²SCAN's structures and magnetic orders in each method, but for weak moments and moves worth under 0.05 eV, and any change that r²SCAN found in a larger supercell is added in each. Unless it's noted otherwise, the r²SCAN and rev-vdW-DF2 values are VASP's, shifted by our DFT code's difference from it on single points in r²SCAN. The HSE06 value comes from the same code and supercells as its levels, with no dispersion forces. The rev-vdW-DF2 value comes from single points in VASP on r²SCAN's structures and spins, at each charge within 0.5 eV of the lowest in r²SCAN. HSE06's and rev-vdW-DF2's formation energies haven't been checked against measurements."], "members": [{"member": "InN (P6_3mc)", "r²SCAN": -0.93, "HSE06": -1.07, "rev-vdW-DF2": -1.08}, {"member": "InSb (F-43m)", "r²SCAN+rVV10": 1.53, "HSE06": 1.6, "rev-vdW-DF2": 1.12}, {"member": "InP (F-43m)", "r²SCAN+rVV10": 2.23, "HSE06": 2.21, "rev-vdW-DF2": 1.77}, {"member": "In2O3 (Ia-3)", "r²SCAN": 0.18, "HSE06": -0.1, "rev-vdW-DF2": -0.3}, {"member": "ZnInGaO4 (R3m)", "r²SCAN": 1.16, "HSE06": 0.76, "rev-vdW-DF2": 0.59}, {"member": "InAlP2 (P-4m2)", "r²SCAN": 2.33, "HSE06": 2.33, "rev-vdW-DF2": 1.71}, {"member": "InAl7N8 (Cm)", "r²SCAN": 0.89, "HSE06": 0.77, "rev-vdW-DF2": 0.78}], "agreement": {"margin": 0.1, "all methods": {"on_each_member's_sign": {"agree": 6, "disagree": 1}, "on_each_pair's_order": {"agree": 19, "disagree": 1, "too_close_to_tell": 1}}, "rev-vdW-DF2 against HSE06": {"on_each_member's_sign": {"agree": 6, "disagree": 0, "too_close_to_tell": 1}, "on_each_pair's_order": {"agree": 19, "disagree": 0, "too_close_to_tell": 2}, "mean_difference": -0.273, "mean_absolute_difference_as_percent_of_the_mean_size": 21.8, "mean_absolute_difference_in_changes_between_members_as_percent_of_their_mean_size": 19.8}, "r²SCAN against HSE06": {"on_each_member's_sign": {"agree": 4, "disagree": 0, "too_close_to_tell": 1}, "on_each_pair's_order": {"agree": 9, "disagree": 0, "too_close_to_tell": 1}, "mean_difference": 0.188, "mean_absolute_difference_as_percent_of_the_mean_size": 18.7, "mean_absolute_difference_in_changes_between_members_as_percent_of_their_mean_size": 12.5}, "r²SCAN+rVV10 against HSE06": {"on_each_member's_sign": {"agree": 2, "disagree": 0}, "on_each_pair's_order": {"agree": 1, "disagree": 0}, "mean_difference": -0.025, "mean_absolute_difference_as_percent_of_the_mean_size": 2.4, "mean_absolute_difference_in_changes_between_members_as_percent_of_their_mean_size": 14.8}}}]}